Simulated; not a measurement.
{"material": "amorphous Ge₃₅S₃₅Te₃₀", "family": "infrared chalcogenide glasses", "design": {"base": "S", "second": "Ge", "second_percent": 35, "third": "Te", "third_percent": 30, "fourth": null, "fourth_percent": 0}, "nominal_atomic_percent": {"Ge": 35.0, "S": 35.0, "Te": 30.0}, "method": "One cell of this glass, which learned potentials quenched from the melt and DFT then relaxed. One cell's values scatter about the glass's. The melts were cooled under a load, which was chosen to bring six trial glasses near their measured densities. So fast a quench leaves more disorder than a real glass has, and the composition may really crystallise or unmix. VASP then calculated the cells in r²SCAN+rVV10 at one k-point, without spin. A cell counts as relaxed if no force is over 0.15 eV/Å. A learned potential proposes how the ions follow a strain or a field, and directions in which it slides are pinned. That can leave one cell's modulus a fifth too high. The moduli are Voigt's averages, an upper bound. Neighbours are counted within 0.4 Å of the sum of their covalent radii but not across four-membered rings, and their means are over the atoms. The mean bond length averages each kind of bond's median. The formation energy is from the elements' crystals and molecules, whose runs had their own cutoff and k-meshes, with no correction. The electrons' responses are plain r²SCAN's. The spectrum is of independent electrons on a finer mesh, with the empty bands raised by HSE06's shift. Tauc's line is fitted where α is 100,000 to 400,000 per cm. The index is at 1550 nm, from that spectrum alone. The index leaves out the defects' absorption, below the Tauc gap or under 0.25 eV in r²SCAN. A nearly gapless cell's index can be a fifth from the others'.", "check_against_measurements": {"summary": "Against measurements on chalcogenide films and glasses, this method's mean error, and its root-mean-square error in a change, were: density 3% low and 4% (32 cases, and 1 with no value); Young's modulus 14% low and 20% (32 cases); index 7% high and 11% (18 cases); dielectric constant κ 4% high and 24% (8 cases, and 2 with no value); Tauc gap 22% low and 29% (27 cases). Over amorphous materials of all sorts, they were 1% high and 2% for 50 bond lengths, and 1% high and 13% for 53 coordination numbers. Between like materials the Tauc gap did no better than predicting no change. There were too few cases to judge dielectric constant κ. No formation energy or thermal conductivity was compared.", "properties": {"density": {"bar": "met", "least_change_taken_as_resolved": "10%"}, "Young's modulus": {"bar": "missed, with an error in a change of 20%, against a bar of 13% and 44% for predicting no change", "least_change_taken_as_resolved": "22%"}, "refractive index": {"bar": "missed, with an error in a change of 11%, against a bar of 3.5% and 22% for predicting no change", "least_change_taken_as_resolved": "13%"}, "mean bond length": {"bar": "missed, with an error in a change of 2.7% among films, against a bar of 2% and 22% for predicting no change", "least_change_taken_as_resolved": "4%"}, "mean coordination number": {"bar": "missed, with an error in a change of 13% (15% among films), against a bar of 10% and 69% for predicting no change", "least_change_taken_as_resolved": "17%"}}, "failed": {"Tauc gap, between like materials": "an error in a change of 29%, against a bar of 9% and 24% for predicting no change"}}, "atoms_in_the_cell": {"Ge": 35, "S": 35, "Te": 30}, "density_g_per_cm3": 4.233, "youngs_modulus_gpa": 22.881, "mean_coordination": 2.7, "mean_bond_length_angstrom": 2.455, "formation_energy_ev_per_atom": -0.121, "static_dielectric_constant": 21.968, "refractive_index": 3.747, "bulk_modulus_gpa": 17.44, "shear_modulus_gpa": 8.929, "electronic_dielectric_constant": 12.036, "hse06_gap_between_levels_at_gamma_ev": 0.917, "failures": [], "structure_from_the_learned_potential": {"cubic_cell_side_angstrom": 14.266, "positions_angstrom": {"Ge": [[4.753, 10.492, 9.167], [4.228, 13.18, 1.319], [0.426, 10.3, 0.794], [8.581, 3.953, 6.389], [5.673, 2.563, 8.004], [10.661, 11.35, 8.599], [4.237, 7.31, 9.537], [6.34, 4.166, 13.911], [10.884, 4.193, 1.719], [12.504, 8.492, 12.861], [12.207, 13.412, 11.177], [3.724, 1.501, 12.208], [2.705, 2.116, 6.494], [13.245, 6.237, 8.489], [0.148, 11.102, 4.167], [10.48, 1.713, 6.554], [8.246, 13.723, 8.543], [2.128, 11.434, 6.881], [6.705, 11.236, 2.73], [12.142, 1.664, 3.51], [9.085, 6.337, 14.153], [1.871, 1.551, 9.544], [2.539, 5.002, 13.47], [0.471, 7.38, 13.333], [7.696, 5.11, 3.17], [9.446, 1.97, 11.612], [0.462, 8.482, 6.359], [13.404, 13.326, 1.616], [1.29, 5.322, 5.981], [6.541, 10.145, 12.729], [0.252, 1.336, 11.455], [10.737, 0.994, 0.528], [10.187, 5.714, 9.76], [11.232, 9.118, 9.497], [10.005, 8.244, 12.821]], "S": [[0.199, 13.439, 11.769], [3.414, 0.196, 10.417], [9.56, 8.001, 10.58], [3.045, 9.284, 9.874], [0.568, 7.792, 8.482], [13.236, 10.037, 5.767], [9.086, 12.164, 9.962], [10.558, 3.778, 7.432], [11.995, 3.879, 3.628], [12.603, 12.058, 3.263], [0.98, 12.482, 0.747], [1.114, 9.608, 2.816], [12.923, 9.551, 10.882], [8.69, 3.64, 1.819], [12.329, 0.954, 5.602], [11.095, 6.262, 1.032], [1.538, 6.258, 11.742], [1.248, 0.749, 7.55], [14.172, 4.419, 7.561], [1.474, 12.667, 5.105], [12.525, 9.971, 0.323], [12.427, 5.676, 10.468], [8.901, 0.886, 13.6], [4.169, 12.075, 7.63], [14.015, 1.036, 2.454], [10.302, 0.377, 8.294], [8.527, 1.906, 5.469], [11.812, 2.909, 0.143], [0.102, 6.848, 4.893], [10.32, 0.685, 2.702], [8.96, 5.603, 4.951], [6.82, 4.498, 7.607], [2.456, 9.392, 6.02], [1.664, 9.324, 13.515], [11.894, 13.445, 14.235]], "Te": [[6.475, 13.776, 2.7], [0.699, 5.848, 1.092], [1.566, 2.185, 13.552], [7.325, 12.244, 6.553], [5.371, 10.244, 4.673], [9.266, 10.9, 2.636], [9.211, 8.673, 4.202], [3.243, 3.704, 8.608], [8.945, 4.616, 11.986], [5.304, 4.359, 3.733], [6.068, 7.616, 11.996], [5.123, 10.486, 0.706], [7.531, 7.554, 2.174], [9.917, 11.389, 6.105], [6.348, 8.62, 8.417], [4.906, 2.61, 1.425], [11.264, 7.543, 7.37], [5.484, 0.36, 13.677], [6.937, 1.3, 9.959], [5.069, 7.381, 4.18], [12.119, 1.91, 10.767], [5.02, 1.07, 5.959], [12.814, 12.917, 8.407], [1.673, 3.288, 4.423], [5.624, 11.981, 11.133], [9.07, 10.642, 13.173], [3.691, 6.243, 6.639], [4.913, 3.73, 11.584], [4.973, 6.584, 0.104], [0.774, 11.427, 9.075]]}}, "structure_relaxed_by_dft": {"cubic_cell_side_angstrom": 14.324, "positions_angstrom": {"Ge": [[4.764, 10.419, 9.1], [4.457, 13.45, 1.26], [0.455, 10.377, 0.784], [8.539, 3.917, 6.448], [5.636, 2.483, 8.037], [10.545, 11.364, 8.633], [4.276, 7.22, 9.425], [6.298, 4.183, 13.932], [10.921, 4.235, 1.81], [12.583, 8.581, 12.906], [12.27, 13.353, 11.185], [3.851, 1.576, 12.227], [2.651, 2.096, 6.528], [13.169, 6.274, 8.551], [0.113, 11.095, 4.164], [10.524, 1.724, 6.644], [8.241, 13.877, 8.511], [2.104, 11.396, 6.863], [6.898, 11.348, 2.562], [12.253, 1.692, 3.59], [9.143, 6.417, 0.025], [1.875, 1.52, 9.603], [2.563, 5.051, 13.545], [0.483, 7.451, 13.369], [7.68, 5.059, 3.231], [9.618, 1.974, 11.715], [0.4, 8.48, 6.37], [13.567, 13.421, 1.686], [1.13, 5.299, 6.07], [6.604, 10.203, 12.709], [0.334, 1.143, 11.573], [10.907, 1.023, 0.581], [10.119, 5.752, 9.894], [11.131, 9.159, 9.591], [10.081, 8.324, 12.984]], "S": [[0.192, 13.289, 11.821], [3.515, 0.239, 10.468], [9.512, 8.026, 10.768], [3.086, 9.18, 9.826], [0.455, 7.826, 8.513], [13.241, 10.044, 5.769], [9.02, 12.277, 9.975], [10.475, 3.772, 7.572], [12.026, 3.907, 3.724], [12.664, 12.119, 3.262], [1.11, 12.54, 0.887], [1.042, 9.576, 2.802], [12.869, 9.668, 10.903], [8.722, 3.646, 1.814], [12.396, 0.993, 5.692], [11.164, 6.32, 1.171], [1.591, 6.321, 11.809], [1.292, 0.653, 7.612], [14.054, 4.424, 7.634], [1.468, 12.646, 5.096], [12.612, 10.117, 0.273], [12.396, 5.734, 10.56], [9.118, 0.809, 13.635], [4.124, 12.06, 7.625], [14.157, 1.067, 2.563], [10.392, 0.328, 8.343], [8.581, 1.869, 5.521], [11.916, 2.979, 0.235], [14.302, 6.834, 4.937], [10.45, 0.699, 2.745], [8.984, 5.545, 4.988], [6.66, 4.484, 7.456], [2.431, 9.336, 6.014], [1.668, 9.419, 13.53], [12.115, 13.585, 14.314]], "Te": [[6.813, 13.903, 2.539], [0.716, 5.963, 1.094], [1.664, 2.098, 13.613], [7.246, 12.278, 6.525], [5.542, 10.441, 4.561], [9.408, 10.667, 2.509], [9.138, 8.693, 4.366], [3.227, 3.74, 8.641], [9.108, 4.601, 12.222], [5.205, 4.462, 3.804], [6.163, 7.638, 12.07], [5.188, 10.655, 0.62], [7.509, 7.538, 2.285], [9.855, 11.546, 6.09], [6.34, 8.586, 8.237], [4.885, 2.754, 1.483], [11.205, 7.608, 7.435], [5.704, 0.492, 13.641], [7.259, 1.568, 9.962], [5.129, 7.503, 4.097], [12.274, 1.848, 10.816], [4.941, 1.048, 5.895], [12.822, 12.843, 8.429], [1.59, 3.312, 4.476], [5.564, 11.947, 11.068], [9.13, 10.773, 13.168], [3.519, 6.199, 6.659], [4.857, 3.896, 11.571], [5.013, 6.651, 0.112], [0.786, 11.46, 9.08]]}}, "run_times": ["melt and quench on a learned NEP in LAMMPS, and an anneal on PET-MAD-S 1.6, 6 runs (100 atoms): 743 to 1,045 s each on 4 vCPUs (Intel Xeon).", "r²SCAN+rVV10 relaxation in VASP, 6 runs (100 atoms): 525 to 1,382 s each on 16 vCPUs (AMD EPYC, Intel Xeon).", "r²SCAN response to a field in VASP, 4 runs (100 atoms): 1,699 to 3,325 s each on 16 vCPUs (AMD EPYC).", "r²SCAN+rVV10 force constants in VASP, 4 runs (100 atoms): 584 to 749 s each on 16 vCPUs (AMD EPYC).", "r²SCAN+rVV10 elastic constants in VASP, 6 runs (100 atoms): 790 to 1,566 s each on 16 vCPUs (AMD EPYC, Intel Xeon).", "HSE06 levels in VASP, 4 runs (100 atoms): 158 to 250 s each on 16 vCPUs (AMD EPYC, Intel Xeon).", "r²SCAN optical spectrum in VASP, 4 runs (100 atoms): 398 to 997 s each on 16 vCPUs (AMD EPYC, Intel Xeon)."]}